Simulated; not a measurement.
{"formula": "Fe3CoAs4", "space_group": "Pm", "property": "magnetic moments under pressure", "method": {"name": "r²SCAN, from cells of slightly less and more volume with the shape and atoms relaxed, at 0 K", "program": "dft", "known_error": "In our tests of r²SCAN on three strongly magnetic metals, the net moment's fall with pressure was within 12% of the measured one in two of them, but three times too small in YFe₂, and in 29 crystals whose d ln m/d ln V was 1 or more, another meta-GGA found no magnetic order in half, and typically differed by a factor of two in the rest."}, "notes": ["The remaining notes are on the crystal's structure and ground state.", "r²SCAN puts the magnetic metals Cr, Fe and Co too low in energy beside many of their compounds, so one that has been made can seem unstable, most of all where that element is among its competing phases.", "r²SCAN can give a metal moments that are too large, or that the real one lacks, and can choose the wrong order."], "caution": "The crystal's structure or ground state is in some doubt; see the notes after the results.", "structure": {"cell": {"a": 5.445, "b": 3.389, "c": 6.018, "beta": 90.31}, "sites": [["Fe", "1a", 0, 0, 0], ["Fe", "1a", 0.4984, 0, 0.9036], ["Fe", "1b", 0.0077, 0.5, 0.4068], ["Co", "1b", 0.5054, 0.5, 0.4897], ["As", "1a", 0.3012, 0, 0.2844], ["As", "1a", 0.7902, 0, 0.6192], ["As", "1b", 0.2103, 0.5, 0.773], ["As", "1b", 0.7071, 0.5, 0.1267]], "relaxed_in": "r²SCAN", "starting_structure": "a guess, made by putting other elements into another crystal's structure, and relaxing or resizing it with learned potentials"}, "values": {"log_moment_slope_with_log_volume": 2.88, "hydrostatic_bulk_modulus_GPa": 92.7}, "ground_state": {"method": "r²SCAN", "program": "dft", "energy_above_hull_meV_per_atom": 61, "magnetic_order": "antiferromagnetic", "kind_of_order_is_decided_in_this_method": false}, "notes_on_the_results": {"notes": ["With 2% less and more volume (steps of 0.02 in ln V), and the shape and atoms relaxed, in the same magnetic order, the pressure changes by +1.96 and −1.75 GPa, which is a bulk modulus of 92.7 GPa. Each 1% of volume changes a by 0.24%, b by 0.45% and c by 0.31%, and the angles too.", "The integral of the spin density's size, which is 0.94 μB per atom, changes by −5.87% when squeezed and by +5.64% when stretched, so d ln m/d ln V is 2.88.", "The remaining notes are on the crystal's structure and ground state.", "The magnetic order is undecided, since the lowest states are too close to rank with confidence."]}, "run_times": {"this_property": ["r²SCAN relaxation in a fixed cell, 7 runs (16 atoms, 396 k-points, spin-polarised): from 40 s (2 steps) to 81 s (4 steps) on 16 vCPUs (AMD EPYC), summing to 6.7 min."]}}